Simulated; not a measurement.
{"film": "amorphous Ga–Zn oxide (Ga:Zn = 1:1)", "defect": "one added H", "method": "Plane-wave PAW DFT in VASP 6.6.1, with the potentials In_d, Ga_d_GW, Zn, O and H, at 450 eV, in a periodic amorphous cell of about 72 metal atoms, made self-consistent at the one k-point (¼, ¼, ¼). Each run begins with a rough one in PBEsol, which in a charged cell gives a BRMIX warning, as it starts from neutral atoms. Every run is a single point at a structure that r²SCAN relaxed in our DFT code, in a cell that a learned potential had quenched. A defect's structure is a minimum from a search about one site. It needn't be the lowest there, nor its charge the stable one. The cell has one defect for about 100 O, and a uniform background cancels any charge. Its O are matched to the perfect film's by the least movement, which also names any vacant site, and a distance from the defect is from the nearest of that site and its H. r²SCAN and LAK are meta-GGAs, and HSE06 is a screened hybrid. A quadrupole coupling, as NMR sees it, is C_Q = eQV_zz/h, where V_zz is the largest principal value in size of the electric field gradient at the nucleus, with the atoms at rest and no spin. η is that tensor's asymmetry, from 0 to 1, and near 1 the sign of C_Q means little. Q is 2.85783 for ²H, −25.58 for ¹⁷O, 772 for ¹¹⁵In, 107 for ⁷¹Ga and 122 for ⁶⁷Zn, in mb (Pyykkö, Mol. Phys. 116, 1328, 2018), the last good to 8%. The cores are frozen, so their polarisation is left out. The atoms described are any H, any hydroxyl's O, the nearest metal to any H on metal and, where electrons are trapped, the nearby metal or pair of metals whose spheres gain most s electrons in r²SCAN. Beside an H, those must also match the metals that hold the electrons in our DFT code. If that leaves no O or no metal, the most changed one is added, which is that within 4 Å whose 1s level the defect moves most, up or down. In, Ga and Zn count as bonded to O within 2.65, 2.35 and 2.5 Å, and to H within 2.45, 2.2 and 2.25, and H to O within 1.3.", "film's_making": "The film is modelled by 8 cubic, periodic and stoichiometric cells of 162 atoms, with no surface and no hydrogen of their own. A learned potential cooled each from a melt, at 10 K/ps from 1,900 to 700 K, at no pressure. r²SCAN relaxed the cells to zero pressure, though a cube keeps a shear stress of about 1 GPa, and aged them: it put a vacancy (neutral, and +2) or a proton at each O, or a hydride beside each metal atom, relaxed, undid that and relaxed again, and kept any form that was over 0.04 eV lower with no O–O or metal–metal bond. A wider search can still find lower ones. A sputtered or ALD film isn't made so, and its structure may differ.", "known_errors": "Against PySCF's r²SCAN with all electrons in 11 small molecules, the gradients at In, Ga and Zn were on average 10 to 12% too small with the usual potentials, and 2 to 4% with semicore ones, which free the next s and p shells. With either they were about 4% too small at O, and 3% too large at H. In four cells of amorphous InGaZnO₄, semicore potentials raised In's by 10%, Ga's by 9% and Zn's by 4%. No value here is corrected for that. In five defects' cells with the usual potentials, a cutoff of 600 eV or four k-points moved an element's in r²SCAN by under 1% on average. No larger cell was tried, and no second code has repeated a film.", "lab_check": "Against seven measured couplings of Zn, Ga and O in crystalline oxides and hydroxides, r²SCAN's median miss was 20%, which misses our bar of 15%, LAK's 20% and HSE06's 18%. r²SCAN's were 20 to 26% too small at three Ga, 43% at the one Zn, and up to 17% too large at three O. With semicore potentials, which we tried afterwards, its median miss was 18%. We found none at In or H, or in a film.", "series": "Quadrupole couplings: added H atoms in amorphous Ga–Zn oxide (Ga:Zn = 1:1)", "cell": {"name": "cell 2, site 102", "atoms_with_no_defect": "Ga36 Zn36 O90", "side_Å": 12.53, "film's_density_g/cm³": 5.17}, "charge": "−1", "hydrogen_is": "a hydroxyl", "atoms_within_4_Å_of_the_defect_or_described_below,_by_their_numbers_in_this_cell,_xyz_in_Å": "H 162: 0.00 0.00 0.00; O 78: -0.11 0.52 -0.81; O 134: -0.35 -1.46 1.18; O 109: 1.85 -1.38 -0.57; O 102: 1.76 1.17 1.10; Ga 29: 1.25 -0.23 -2.02; Zn 64: -1.41 1.98 -0.24; Ga 31: -2.17 -1.28 0.92; Ga 25: 0.70 -2.66 0.23; O 116: -2.76 0.22 -0.05; Ga 19: 2.71 -0.39 0.76; Ga 34: -2.18 -0.30 -1.91; O 143: -1.00 2.22 1.71; Ga 24: 0.59 1.72 2.46; O 140: 2.50 1.15 -1.58; Ga 23: 2.24 2.36 -0.23; Zn 46: -0.42 -1.18 3.16; O 106: 0.12 0.09 -3.50; O 99: -1.97 1.49 -2.51; O 131: 2.36 -1.19 2.34; O 108: 0.82 3.47 -0.41; Zn 61: -1.61 -2.64 -1.98; O 96: -0.25 -3.59 -0.99; O 138: -2.43 -0.98 2.73; O 110: 0.59 0.41 3.76", "about_this_form": ["Its H is bonded as at charge +1, and metals nearby trap the two further electrons. Except in Ga-rich films with no In, such forms nearly always lie over their site's form at +1 in HSE06, even with the Fermi level at the conduction edge.", "The film doesn't go back once this defect is undone, so its changes include a lasting rearrangement."], "nuclei": [{"nucleus": "²H of atom 162", "is": "a hydroxyl's H", "neighbours_(and_how_many_O_each_metal_has)": "nearest O at 0.974 and 1.91 Å; its O has Ga at 1.97 Å (5 O), Zn at 2.04 Å (5 O)", "C_Q_MHz": {"r²SCAN": 0.259, "LAK": 0.258, "HSE06": 0.261}, "η": {"r²SCAN": 0.1, "LAK": 0.1, "HSE06": 0.1}}, {"nucleus": "¹⁷O of atom 78", "is": "a hydroxyl's O", "neighbours_(and_how_many_O_each_metal_has)": "Ga at 1.97 Å (5 O), Zn at 2.04 Å (5 O); H at 0.974 Å", "from_the_defect_Å": 0.97, "in_the_perfect_film": "Ga at 1.83 Å (4 O), Ga at 1.94 Å (5 O), Zn at 2.03 Å (4 O)", "moved_from_there_Å": 1.94, "in_the_perfect_film_in_r²SCAN": {"C_Q_MHz": 4.7, "η": 0.91}, "C_Q_MHz": {"r²SCAN": 6.61, "LAK": 6.65, "HSE06": 6.69}, "η": {"r²SCAN": 0.64, "LAK": 0.74, "HSE06": 0.63}}, {"nucleus": "⁷¹Ga of atom 34", "is": "a metal with a share of the trapped electrons", "neighbours": "O at 1.89, 2.01 and 2.05 Å; nearest metal Zn at 2.41 Å", "from_the_defect_Å": 2.92, "in_the_perfect_film": "O at 1.83, 1.83, 1.86 and 1.92 Å; nearest metal Ga at 3.04 Å", "moved_from_there_Å": 0.34, "s_electrons_gained_in_r²SCAN": 0.16, "in_the_perfect_film_in_r²SCAN": {"C_Q_MHz": -7.3, "η": 0.68}, "C_Q_MHz": {"r²SCAN": -38.5, "LAK": -40.3, "HSE06": -40.2}, "η": {"r²SCAN": 0.38, "LAK": 0.36, "HSE06": 0.36}}, {"nucleus": "⁶⁷Zn of atom 61", "is": "a metal with a share of the trapped electrons", "neighbours": "O at 1.93, 2.08 and 2.14 Å; nearest metal Ga at 2.41 Å", "from_the_defect_Å": 3.67, "in_the_perfect_film": "O at 1.92, 1.99, 2.03 and 2.12 Å; nearest metal Ga at 3.07 Å", "moved_from_there_Å": 0.39, "s_electrons_gained_in_r²SCAN": 0.09, "in_the_perfect_film_in_r²SCAN": {"C_Q_MHz": -23.2, "η": 0.9}, "C_Q_MHz": {"r²SCAN": -19.5, "LAK": -20.1, "HSE06": -20.7}, "η": {"r²SCAN": 0.43, "LAK": 0.47, "HSE06": 0.46}}], "other_atoms_within_4_Å": {"columns": "the atom (and its neighbours), its distance from the defect in Å, C_Q in MHz in the perfect film in r²SCAN, the same here in r²SCAN, LAK and HSE06, and η here in r²SCAN", "rows": ["O 134 (Ga2Zn) 1.91 5.01 3.88 3.62 4.03 0.62", "O 109 (Ga3) 2.38 3.88 4.74 4.57 4.84 0.47", "O 102 (Ga3) 2.38 4.82 5.77 5.50 5.91 0.49", "Ga 29 (5 O) 2.39 22.8 20.8 20.9 21.5 0.16", "Zn 64 (5 O, was 4 O) 2.44 -22.5 22.0 22.6 22.3 0.46", "Ga 31 (4 O) 2.68 12.4 7.1 7.4 7.5 0.35", "Ga 25 (4 O) 2.76 18.0 16.4 16.5 17.4 0.84", "O 116 (Ga2Zn2, was Ga2Zn) 2.77 4.89 2.74 2.60 2.85 0.85", "Ga 19 (4 O) 2.84 9.5 -9.8 -9.8 -10.1 0.93", "O 143 (Ga2Zn) 2.98 5.87 5.75 5.40 5.93 0.23", "Ga 24 (4 O) 3.06 -13.5 15.8 15.8 16.5 0.52", "O 140 (Ga3) 3.17 5.96 5.10 4.78 5.30 0.39", "Ga 23 (4 O) 3.26 -15.8 12.1 12.2 12.7 0.13", "Zn 46 (4 O) 3.40 15.8 14.8 15.2 15.1 0.66", "O 106 (Ga3) 3.51 6.07 6.01 5.80 6.14 0.52", "O 99 (Ga3Zn, was Ga2Zn) 3.52 4.53 2.84 2.74 2.90 0.92", "O 131 (Ga3) 3.54 4.58 4.18 3.93 4.36 0.41", "O 108 (Ga2Zn, was Ga2Zn2) 3.59 1.86 3.11 2.94 3.24 0.08", "O 96 (GaZn2) 3.74 4.44 4.94 4.57 5.09 0.60", "O 138 (Ga2Zn) 3.79 5.33 5.45 5.04 5.67 0.55", "O 110 (Ga2Zn) 3.82 3.93 3.86 3.69 3.97 0.42"]}, "run_times": ["r²SCAN ground state, with core levels and field gradients, in VASP, 2 runs (162 to 163 atoms): 311 to 400 s each on 16 vCPUs (Intel Xeon).", "LAK ground state, with core levels and field gradients, in VASP (163 atoms): 381 s on 16 vCPUs (Intel Xeon).", "HSE06 ground state, with core levels and field gradients, in VASP (163 atoms): 3,116 s on 16 vCPUs (AMD EPYC)."]}